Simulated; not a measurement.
{"formula": "Li4TaNb3O12", "space_group": "R3", "property": "barrier to an ion's migration", "of": {"ion": "Li", "charge": 1, "mechanism": "vacancy", "path": "the easiest"}, "method": {"name": "HSE06 in a supercell, on paths from nudged elastic bands in the learned potential PET-MAD", "program": "The DFT code, with UPET 0.3.1 and ASE 3.30 for the paths", "known_error": "In our tests on 21 barriers of charged defects in insulators, nearly all of them vacancies, HSE06 missed the measured one by 0.16 eV on average and was too low in 17, where r²SCAN missed by 0.13 eV."}, "notes": ["The barrier is the least energy, above the lowest form of one isolated vacancy, at which the hops that were found join into an endless path. The energy to make the vacancy, its binding to other defects, and zero-point motion are left out.", "The supercell has 80 atoms and repeats every 10.3 Å, with the crystal's lattice held. The vacancy is made by removing Li⁺, against a uniform background charge, so no polaron goes with it. The lattice is r²SCAN's, and HSE06's own could give another barrier. The potential has no notion of charge, so its own energies may be those of another charge.", "The potential's own values and the size corrections come from structures that the learned potential PET-MAD relaxed and DFT didn't. The potential was trained on r²SCAN, and has no notion of charge.", "Each energy has its own size correction, for the strain between the defect and its periodic copies, which the potential finds in a cell of 320 atoms.", "HSE06 samples the supercell's whole zone with one special k-point.", "An element's sites are numbered in the order in which the structure lists them.", "Fixed settings of the search for hops, unless a run says otherwise: BFGS relaxes the defect's forms to 0.015 eV/Å or for 150 steps, whichever comes first. A band starts with 5 to 9 images between its ends, and has springs of 1 eV/Å² and the improved tangent. FIRE moves it to 0.3 eV/Å or for 25 steps, and then, with its top image climbing and looser limits for the others, to 0.04 eV/Å or for 80 steps. A band that passes a resting place is split there. A top image that hasn't settled is then moved on its own, by BFGS. A hop is given up if its ends relax to other places, if over 0.12 eV/Å is left on its top image, or if an atom jumps over 2.2 Å between images. In a larger cell BFGS relaxes each form and saddle to 0.01 eV/Å or for 110 steps, with a saddle kept from moving along its band. Any band still running 120 minutes into the search is stopped, and so is any relaxation at 180 minutes.", "Fixed settings of DFT's correction of a hop: it takes up to 10 quasi-Newton steps, which start from the potential's force constants and move no atom over 0.2 Å. They end once the next is predicted to change the energy by under 0.02 eV, or 0.06 after the last that is allowed, and that change is added. A saddle whose first forces reach 0.15 eV/Å (rms) is also tested by a step off it, if any step is left. HSE06 takes its own such steps after the semilocal functional's, from that one's geometry and force constants wherever it has settled the cell.", "The values leave out spin–orbit coupling.", "The remaining notes are on the crystal's structure and ground state.", "In a wide-gap oxide of Ti, V, Nb, Ta, Mo or W, the gap in r²SCAN is typically 0 to 15% below the measured edge of absorption, by our tests."], "caution": "Some of these results are doubtful; see the notes after them.", "values": {"barrier_eV": 1.19, "path_crosses_the_crystal": "in the ab plane", "hops_calculated_in_DFT": [{"between": "Li2 and Li3", "length_Å": 3.75, "saddle_above_the_lowest_form_eV": 1.19}, {"between": "Li2 and Li1", "length_Å": 3.79, "saddle_above_the_lowest_form_eV": 1.2}, {"between": "Li3 and Li4", "length_Å": 3.76, "saddle_above_the_lowest_form_eV": 1.26}, {"between": "Li1 and Li4", "length_Å": 3.73, "saddle_above_the_lowest_form_eV": 1.29}], "energy_above_the_lowest_form_eV": {"Li2": 0.0, "Li1": 0.02, "Li3": 0.06, "Li4": 0.14}, "neighbours_of_the_moving_ion": {"at_the_limiting_saddle": "2 O at 1.74 to 1.80 Å", "nearest_other_atom_there": "O at 2.09 Å", "nearest_O_there_had_they_not_moved": "1.44 to 1.61 Å", "nearest_O_when_it_is_on_its_lattice_site": "6 at 2.04 to 2.26 Å"}, "size_correction_in_the_barrier_eV": -0.04, "by_the_learned_potential_alone": {"barrier_eV": 1.22, "energies_along_the_limiting_hop_without_size_correction_eV": [0.01, 0.24, 0.86, 1.26, 1.13, 0.78, 0.42, 0.21, 0.07], "limiting_hop_bows_by_Å": 0.7}}, "structure": {"cell": {"a": 5.137, "c": 27.725}, "sites": [["Li", "3a", 0, 0, 0], ["Li", "3a", 0, 0, 0.248], ["Li", "3a", 0, 0, 0.4984], ["Li", "3a", 0, 0, 0.7486], ["Ta", "3a", 0, 0, 0.3573], ["Nb", "3a", 0, 0, 0.1076], ["Nb", "3a", 0, 0, 0.6077], ["Nb", "3a", 0, 0, 0.8577], ["O", "9b", 0.0099, 0.3783, 0.4732], ["O", "9b", 0.0105, 0.6318, 0.723], ["O", "9b", 0.0101, 0.6316, 0.2232], ["O", "9b", 0.0108, 0.3799, 0.9732]], "relaxed_in": "r²SCAN", "starting_structure": "an ordered model of a disordered alloy, made by putting other elements into a structure from the Materials Project or the Crystallography Open Database and relaxing it with the learned potential PET-OMat"}, "ground_state": {"method": "r²SCAN", "program": "dft", "energy_above_hull_meV_per_atom": 1, "magnetic_order": "none"}, "notes_on_the_results": {"notes": ["As the potential relaxes it, without DFT, the vacancy is lowest at Li1. It is as low at Li2, 0.07 eV higher at Li3 and 0.13 eV higher at Li4.", "For comparison, r²SCAN by the DFT code puts the limiting saddle 1.29 eV above the same form of the vacancy, with the same correction for the cell's size, where HSE06 has 1.19. The semilocal functional's forces were already small for the vacancy and the saddle, which it left as the potential had relaxed them.", "On the vacancy as the potential had relaxed it, HSE06 found forces of 0.20 eV/Å (rms), and took 1 step, which moved atoms by up to 0.04 Å. On the saddle as the potential had relaxed it, HSE06 found forces of 0.20 eV/Å (rms), and took 1 step, which moved atoms by up to 0.06 Å.", "HSE06's barrier was sought only for the easiest path. In the semilocal functional, the easiest path takes 1.29 eV, and joining hops into one network in all three directions takes 1.37 eV, by a calculation that rests partly on structures which only the potential relaxed.", "In the supercell the potential has 1.26 eV for the saddle that limits its own easiest path, and on the same structures, with no atom moved, a second potential, PET-OMat, has 1.34 eV.", "The search follows a limited number of forms and hops, and can miss a lower path. Of 10 candidate hops, 8 were followed to a saddle."]}, "run_times": {"this_property": ["HSE06 single point, 21 runs: from 11 s (20 atoms, 16 k-points) to 38 s (79 atoms, 1 k-point, charged cell) on 16 vCPUs (AMD EPYC), summing to 11 min.", "r²SCAN single point, 11 runs: from 4 s (20 atoms, 16 k-points) to 22 s (79 atoms, 1 k-point, charged cell) on 4 vCPUs (AMD EPYC), summing to 2.9 min.", "The learned potential PET-MAD, relaxations and nudged elastic bands for a vacancy's hops (79 atoms, at least 8 paths, minima and saddles relaxed again with 319 atoms): 6.8 min on 16 vCPUs (AMD EPYC).", "The learned potential PET-MAD, finite-difference Hessian to precondition DFT's steps, 8 runs (79 atoms): 53 s to 2.2 min each on 4 vCPUs, summing to 8.7 min.", "Together these used 5.4 vCPU-hours."]}}